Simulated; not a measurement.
{"formula": "Sr2CrReO6", "space_group": "Fm-3m", "property": "surface energy and work function", "of": {"face": "(1 1 1)", "terminations": ["SrO3, with Re at 1.13 Å beneath it as cut", "Cr, with SrO3 at 1.13 Å beneath it as cut"]}, "method": {"name": "r²SCAN on a slab", "program": "dft", "known_error": "In our r²SCAN tests on four faces of Fe and Ni, work functions were 0.25 to 1.0 eV too low, and Fe's mean surface energy matched measurement; other magnets' are untested."}, "notes": ["The slab was started in the crystal's magnetic order, and no other was tried at the face.", "The surface stress is rough: in our test on one face of a metal, it went from 0.8 to 1.9 N/m with the mesh and the thickness.", "The moments are sizes, for each element's outermost atoms, however deep those lie. Each is within a sphere whose radius is about 0.4 of its atom's shortest bond, so a change in that bond at the face changes the value by that alone.", "The cut breaks 22.7 Sr–O (2.76 Å) and 11.4 Cr–O (1.96 Å) bonds per nm², for the two new faces together.", "The slab's two sides differ, so its energy and stress are their means, and any pair of numbers is in the order of the terminations.", "The slab's atoms weren't shaken in DFT, so any distortion that orders the orbitals at the face may have been missed. In our tests with a U on six faces whose ions have a choice of orbitals, shaking lowered two surface energies, by 12 and 23%.", "The slab is bare and stoichiometric. A learned potential (PET-OMat) chose its cut and starting positions, from which r²SCAN relaxed it, with its middle held. A reconstruction may have been missed, and no other thickness was tried.", "The values leave out spin–orbit coupling.", "The remaining notes are on the crystal's structure and ground state.", "Without a U, r²SCAN can turn an insulating oxide or halide with moments into a metal.", "The magnetic orders were compared without spin–orbit coupling, which is strong on Re, and can change which is lowest.", "r²SCAN can give a metal moments that are too large, or that the real one lacks, and can choose the wrong order."], "caution": "Some of these results are doubtful; see the notes after them.", "structure": {"cell": {"a": 7.809}, "sites": [["Sr", "8c", 0.25, 0.25, 0.25], ["Cr", "4a", 0, 0, 0], ["Re", "4b", 0.5, 0.5, 0.5], ["O", "24e", 0.2505, 0, 0]], "relaxed_in": "r²SCAN", "starting_structure": "a calculated one from the Materials Cloud three-dimensional crystals database, as copied in the data set Massive Atomic Diversity", "slab": {"atoms": 30, "thickness_A": 13.5, "surface_cell": {"a": 5.52, "b": 5.52, "gamma": 120.0}}}, "values": {"mean_surface_energy_J_per_m2": 1.62, "work_function_eV": [2.82, 2.65], "mean_tensile_surface_stress_averaged_over_directions_N_per_m": -1.0, "outer_atoms_move_out_from_slab_middle_A": [{"Sr": -0.13, "O": -0.1}, {"Cr": -0.25}], "moment_within_spheres_of_topmost_atoms_μB": [{"Re": 0.15, "Cr": 2.19}, {"Re": 1.14, "Cr": 2.0}], "their_moment_within_spheres_in_the_crystal_μB": [{"Re": 0.82, "Cr": 2.19}, {"Re": 0.82, "Cr": 2.19}]}, "ground_state": {"method": "r²SCAN", "program": "dft", "energy_above_hull_meV_per_atom": 0, "magnetic_order": "ferrimagnetic"}, "notes_on_the_results": {"notes": ["In r²SCAN+U (U = 1 eV on Cr) the crystal is a metal. Here it's relaxed and cut without the U, which our slabs keep only for closed shells, or for magnets with a clear gap. The slab's d or f electrons may still have settled in other orbitals than the crystal's, which isn't checked directly.", "Another cut of this face gives 1.68 J/m²."]}, "run_times": {"this_property": ["The learned potential PET-OMat, first guess at the structure, which DFT may not use (10 atoms): 10 s on 4 vCPUs (AMD EPYC).", "The learned potential PET-OMat, screening and relaxations of candidate slabs, 3 runs (at most 96 atoms): from 54 s (1 face) to 3.9 min (8 faces) on 16 vCPUs, summing to 7.2 min.", "r²SCAN relaxation in a fixed cell, 4 runs (spin-polarised, cell with vacuum): from 1.8 min (30 atoms, 49 k-points, 9 steps) to 3.5 min (60 atoms, 28 k-points, 12 steps) on 16 vCPUs (Intel Xeon), summing to 10 min.", "r²SCAN single point, 7 runs (spin-polarised): from 30 s (30 atoms, 100 k-points, cell with vacuum) to 3.9 min (20 atoms, 900 k-points) on 16 vCPUs, summing to 12 min.", "r²SCAN single point (10 atoms, 1,500 k-points, spin-polarised): 2.3 min on 4 vCPUs (Intel Xeon).", "Together these used 7.8 vCPU-hours.", "These runs were for 4 cuts of its faces together."]}}